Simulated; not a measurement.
{"material": "amorphous Ta₆₅N₃₅", "nominal_atomic_percent": {"N": 35, "Ta": 65}, "how_its_cells_were_made": "The learned potential PET-MAD-S 1.6 cooled 6 melts of about 100 atoms (starting temperature 4300 to 4500 K) at 97 to 300 K/ps, with its pressure corrected to DFT's, to 45% of their starting temperature, and then to 300 K in a few ps. VASP, in r²SCAN at one k-point, without spin, then relaxed each glass's atoms and volume at 0 K. Springs keep nitrogen atoms from pairing while a cell is hot, so a real melt might lose that nitrogen as gas. So fast a quench leaves more disorder than a real glass has, and the composition may really crystallise or unmix.", "cell": "Number 1 of 6. One cell's values scatter about the glass's.", "atoms_in_the_cell": {"N": 35, "Ta": 65}, "structure": {"method": "A learned potential's quench, relaxed in r²SCAN by VASP.", "cubic_cell_side_angstrom": 11.193, "positions_angstrom": {"N": [[7.39, 2.44, 5.61], [7.31, 8.06, 9.63], [8.82, 1.45, 3.46], [8.71, 3.8, 1.95], [3.5, 3.63, 9.32], [3.36, 7.02, 0.94], [8.23, 2.41, 8.3], [3.44, 2.09, 3.46], [2.61, 7.95, 4.6], [8.59, 9.64, 1.67], [4.77, 8.93, 6.54], [9.48, 5.81, 6.76], [8.83, 9.78, 7.27], [0.16, 11.04, 4.22], [3.67, 3.79, 5.45], [0.96, 7.59, 2.11], [2.29, 4.84, 3.28], [5.73, 8.69, 2.27], [5.13, 1.86, 7.13], [10.72, 8.34, 0.04], [2.09, 1.83, 0.23], [1.57, 0.22, 7.92], [0.23, 6.44, 4.94], [4.0, 3.61, 1.29], [3.04, 10.07, 0.12], [10.58, 3.5, 9.38], [4.62, 6.33, 3.97], [8.25, 5.33, 11.13], [5.28, 0.21, 4.94], [6.65, 2.02, 1.92], [8.21, 0.58, 10.7], [0.9, 2.27, 2.75], [0.37, 7.06, 7.79], [6.22, 2.67, 10.5], [6.33, 4.85, 2.73]], "Ta": [[6.94, 8.92, 0.45], [6.25, 1.69, 8.76], [9.74, 1.64, 9.71], [8.42, 0.71, 7.06], [8.66, 1.86, 1.17], [3.84, 1.6, 5.5], [1.85, 3.75, 1.5], [4.38, 4.21, 3.48], [6.56, 6.03, 4.55], [1.78, 3.16, 4.42], [7.37, 0.26, 4.63], [2.67, 4.07, 7.25], [1.13, 6.49, 0.24], [4.14, 7.1, 5.95], [9.37, 6.86, 4.88], [1.21, 9.55, 0.99], [7.39, 6.06, 7.39], [9.58, 7.9, 7.63], [10.8, 10.59, 8.04], [5.44, 6.71, 1.92], [9.16, 7.08, 10.42], [5.67, 3.76, 6.21], [5.47, 10.88, 7.02], [10.31, 3.27, 3.11], [0.52, 8.44, 9.42], [7.49, 8.77, 3.31], [8.28, 5.85, 2.09], [2.03, 0.51, 3.12], [6.45, 6.35, 10.53], [7.12, 8.69, 6.12], [3.68, 5.18, 11.01], [1.05, 9.1, 3.65], [0.23, 1.39, 0.94], [4.62, 10.66, 9.88], [0.35, 2.41, 7.58], [7.69, 10.15, 9.19], [0.25, 5.72, 3.02], [9.88, 9.7, 5.34], [3.95, 2.19, 10.81], [1.69, 0.08, 10.03], [10.15, 4.23, 0.3], [9.86, 10.95, 2.77], [3.73, 9.82, 4.82], [5.16, 1.12, 3.05], [7.34, 3.08, 3.65], [2.94, 9.6, 7.78], [2.86, 6.74, 2.9], [6.3, 0.62, 0.38], [9.77, 10.31, 11.12], [10.0, 8.04, 1.96], [3.23, 1.5, 8.16], [5.98, 3.89, 0.9], [1.41, 3.37, 9.96], [4.38, 10.07, 1.65], [1.48, 0.08, 5.85], [4.84, 5.32, 8.53], [10.58, 5.37, 8.59], [1.08, 8.03, 6.14], [2.32, 6.56, 8.3], [7.75, 4.03, 9.54], [0.05, 4.69, 5.89], [3.37, 8.13, 10.41], [10.22, 1.46, 5.19], [5.49, 8.18, 8.49], [8.64, 3.71, 6.63]]}}, "density": {"method": "The volume that VASP's r²SCAN gave after the learned potential's quench.", "known_error": "Against 31 measured amorphous metals it was 3% high on average, and its root-mean-square error in a change was 9%.", "g_per_cm3": 14.5}, "resistivity": {"method": "Calculated by the Kubo–Greenwood formula, in r²SCAN without spin, by our plane-wave PAW DFT code, at 500 eV on a shifted 3×3×3 mesh. The formula's delta function is broadened to a half-width of 0.1 eV at 1/e of its height. The conductivity is averaged over the axes. The structure is VASP's relaxed one, with no thermal motion, so the temperature enters only by the Fermi function. Spin–orbit coupling, localisation beyond the cell, and a real sample's impurities, voids and surfaces are left out.", "known_error": "It narrowly missed our bar on 93 measured amorphous metals with under 40% of Mn, Fe and Co. It was about 10% low on average, and the root-mean-square error of the logarithm was 26% (32% among films), against 53% for one constant. By a split made afterwards, the 71 that are based on transition metals give 21% against 28%, with 83% of clearly different pairs in the right order, where our bar is 85%. All ten that measure over 300 µΩ cm came out at 0.4 to 0.7 of that. Only one of the 93 held nitrogen, and none was a boride or phosphide of an early transition metal.", "cautions": ["Some of these results are doubtful; see the notes after them."], "at_300_k_microohm_cm": 255.0, "at_other_broadenings_microohm_cm": {"0.05 eV": 305.0, "0.2 eV": 239.0, "0.4 eV": 221.0}, "notes_on_the_results": {"cautions": ["In this cell, the program found no broadening at which the conductivity is level at 300 K.", "The ten checked alloys that were calculated at over 200 µΩ cm came out at 0.5 to 1.4 of their measured values, and mostly too low."]}}, "density_of_states": {"method": "Our sums over the same levels, in r²SCAN without spin, by our plane-wave PAW DFT code, each broadened by exp(−x²/s²) with s = 0.15 eV, and counting both spins.", "known_error": "It wasn't checked against measurements. A measured Sommerfeld coefficient is larger than the bare one, by the electrons' coupling to vibrations and spins.", "at_the_fermi_level_per_ev_and_atom": 0.4}, "run_times": ["r²SCAN ground state and Kubo–Greenwood sums in our DFT code (100 atoms): 224 s on 16 vCPUs (AMD EPYC)."]}